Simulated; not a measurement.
{"formula": "Cs2ThO3", "space_group": "C2/m", "property": "refractive index and optical absorption", "method": {"name": "r²SCAN by independent particles, moved to HSE06's gap, without excitons, local fields, phonons or spin–orbit coupling", "program": "dft", "known_error": "In our tests on 54 crystals with direct gaps over 1.2 eV, it missed the refractive index measured below the gap by 3% on average, while Abbe numbers were about a quarter too high, and absorption near the edge was often only half the measured."}, "notes": ["Coordinates of k are in the reciprocal axes of the conventional cell.", "The remaining notes are on the crystal's structure and ground state.", "The gap in r²SCAN is typically 20 to 30% too narrow, by our tests.", "With spin–orbit coupling a gap in r²SCAN is usually too narrow, so it needn't be nearer the real one than the gap without."], "caution": "Some of these results are doubtful; see the notes after them.", "structure": {"cell": {"a": 6.647, "b": 11.465, "c": 7.401, "beta": 107.72}, "sites": [["Cs", "2a", 0, 0, 0], ["Cs", "2d", 0, 0.5, 0.5], ["Cs", "4g", 0, 0.341, 0], ["Th", "4h", 0, 0.1668, 0.5], ["O", "4i", 0.1503, 0, 0.6767], ["O", "8j", 0.2311, 0.2059, 0.3193]], "relaxed_in": "r²SCAN", "starting_structure": "a calculated one from the Alexandria database"}, "values": {"refractive_index_at_long_wavelengths": 1.87, "electronic_permittivity": 3.51, "refractive_index_at_589_nm": 1.91, "refractive_index_at_589_nm_by_polarisation": {"nearly perpendicular to the ab plane": 1.89, "at 3° from a": 1.91, "along b": 1.92}, "birefringence_at_long_wavelengths": 0.031, "birefringence_at_589_nm": 0.031, "abbe_number": 39, "onset_of_direct_absorption_at_1_per_μm_eV": 4.73, "onset_above_band_gap_eV": 0.35, "onset_of_direct_absorption_at_10_per_μm_eV": 5.73, "direct_absorption_at_589_nm_per_μm": 0, "efficiency_of_an_ideal_solar_cell_0.5_μm_thick_by_direct_absorption_percent": 0.0}, "ground_state": {"method": "r²SCAN", "program": "dft", "energy_above_hull_meV_per_atom": 0, "magnetic_order": "none"}, "notes_on_the_results": {"notes": ["Every transition is moved up by 0.93 eV, which makes the least direct gap 4.41 eV, as in HSE06. The band gap in HSE06 is 4.38 eV, and without phonons nothing is absorbed between the two.", "The transition across r²SCAN's least direct gap, at the zone-boundary point k = (0.5, 0.5, −0.5), is weak: its Kane energy 2|p|²/m is 0.02 eV, as a mean over polarisations. The first transition at that point whose mean Kane energy is 1 eV or more lies 2.87 eV higher.", "Direct absorption that is under 1 per μm, but can still matter in a thick piece, begins at the least direct gap of 4.41 eV.", "The polarisations' onsets lie close together: their spread, from where one reaches 1 per μm to where all do, is 0.08 eV.", "Up to 11 eV, the mean ε₂, smoothed by 0.1 eV, has a peak of 4.7 at 7.5 eV.", "Spin–orbit coupling, which is left out, narrows the least direct gap by 0.11 eV, and may move the onsets by as much.", "The onsets share the error of HSE06's gap. In our tests on crystals other than halides to which it gave 4 to 6 eV, HSE06 missed 14 measured band gaps by 0.4 eV on average, nearly always too narrow, and 28 edges of absorption by as much, either way.", "The remaining notes are on the crystal's structure and ground state.", "Learned potentials relaxed some other structures of this formula and put them higher, and DFT didn't calculate them, so one may still be lower."]}, "run_times": {"this_property": ["HSE06 single point with band energies (12 atoms, 3×3×3 k-mesh, bands at 7 k-points): 35 s on 16 vCPUs (Intel Xeon).", "r²SCAN single point with independent-particle optics (12 atoms, 63 k-points, 123 bands, k·p interpolation between the k-points): 61 s on 4 vCPUs (AMD EPYC).", "r²SCAN single point with independent-particle optics (12 atoms, 63 k-points, 1 k-point for the optics, 48 empty bands): 15 s on 4 vCPUs (AMD EPYC).", "Together these used 14 vCPU-minutes."]}}